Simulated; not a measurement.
{"formula": "Ca2Y3Pt4", "space_group": "P2_1/c", "property": "electric field gradients and quadrupole couplings", "method": {"name": "r²SCAN", "program": "dft", "known_error": "These runs use's own PAW data, which differ from the ground state's."}, "notes": ["The gradients are for atoms at rest. Vzz is the tensor's principal value of largest size. A coupling is the size of eQVzz/h, for the isotope's tabulated quadrupole moment Q (Stone, IAEA, INDC(NDS)-0833, 2021). A site's number counts its element's sites in the structure's order.", "Spin–orbit coupling is left out, which can move the gradients at and beside Pt. In our tests it moved some heavy elements' by next to nothing, and Bi's in Bi₂Se₃ by over half."], "caution": "Some of these results are doubtful; see the notes after them.", "structure": {"cell": {"a": 7.738, "b": 7.677, "c": 7.597, "beta": 109.85}, "sites": [["Ca", "4e", 0.3042, 0.1764, 0.4236], ["Y", "2a", 0, 0, 0], ["Y", "4e", 0.2597, 0.6672, 0.25], ["Pt", "4e", 0.0031, 0.6306, 0.8713], ["Pt", "4e", 0.4065, 0.537, 0.6305]], "relaxed_in": "r²SCAN", "starting_structure": "a calculated one from the Alexandria database"}, "values": {"sites": {"Ca": {"Vzz_1e21_V_per_m2": 0.96, "asymmetry": 0.65, "isotope": "43Ca", "quadrupole_coupling_size_MHz": 0.943, "highest_NQR_line_MHz": 0.193}, "Y1": {"Vzz_1e21_V_per_m2": 1.22, "asymmetry": 0.44}, "Y2": {"Vzz_1e21_V_per_m2": 2.85, "asymmetry": 0.84}, "Pt1": {"Vzz_1e21_V_per_m2": -16.7, "asymmetry": 0.77, "Vzz_axis": "towards a neighbouring Pt"}, "Pt2": {"Vzz_1e21_V_per_m2": -17.6, "asymmetry": 0.9, "Vzz_axis": "towards a neighbouring Pt"}}}, "ground_state": {"method": "r²SCAN", "program": "dft", "energy_above_hull_meV_per_atom": 23, "magnetic_order": "none"}, "notes_on_the_results": {"notes": ["By Löwdin's projections in the DFT code, Pt1's d orbitals hold 9.12 electrons, and dxy + dx²−y² − (dxz + dyz)/2 − dz² is +0.03, with z along the axis of Vzz; Pt2's d orbitals hold 9.14 electrons, and dxy + dx²−y² − (dxz + dyz)/2 − dz² is +0.02, with z along the axis of Vzz. These counts move charge from anions to cations, so they compare only between sites with like neighbours, and to about 0.03 electron. A positive imbalance makes Vzz more positive, but uneven p orbitals, which aren't counted, often outweigh it.", "The gradient at Pt1 and Pt2 is what is left of large parts that cancel.", "At Ca, Y1 and Y2, a coarser mesh of k-points may change the gradient by up to a quarter, or by 0.04 × 10²¹ V/m² where it is small.", "We haven't compared a gradient at Pt1 and Pt2 with measurement, so the known error doesn't cover it.", "Where the asymmetry is near 1, Vzz's sign and axis say little."]}, "run_times": {"this_property": ["r²SCAN single point with electric field gradients (18 atoms, 490 k-points): 60 s on 16 vCPUs (Intel Xeon).", "r²SCAN single point with electric field gradients on a coarser k-mesh as a check (18 atoms, 240 k-points): 3.0 min on 4 vCPUs (Intel Xeon).", "r²SCAN single point (18 atoms, 240 k-points): 57 s on 16 vCPUs (Intel Xeon).", "Together these used 43 vCPU-minutes."]}}